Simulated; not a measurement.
{"formula": "V6PtSi", "space_group": "Pm-3", "property": "relaxed structure and formation energy", "method": {"name": "r²SCAN", "program": "dft", "known_error": "On alloys and other crystals with few anions or none in our tests, it missed measured formation enthalpies by 0.05 eV per atom and volumes by 1.5% on average. Its competing phases and elements may have used any of our builds. Put on one zero, their energies agreed within 0.13 meV per atom in nine of ten, but about one magnetic run in fifty ended in another state."}, "notes": ["A learned potential took the relaxation's first steps, and DFT finished it. No distortion of lower symmetry was looked for, except any that an order of spins or orbitals brings, so the crystal may be unstable against one.", "The values with spin–orbit coupling rest on a further run, with no atom moved. All the others leave it out.", "The hull is built from a list of measured and predicted phases of these elements, in the same method. Most of those were relaxed by a learned potential and then loosely by DFT, which in a few left the potential's cell as it was.", "In our tests the cohesive energies of 22 transition metals missed by 0.4 eV per atom on average, and a compound carries its elements' errors in proportion.", "The states at the Fermi level are averaged over about 0.1 eV.", "The formation energy is relative to bcc V, fcc Pt and diamond Si.", "Our list of phases has no other structure of this formula, so none was compared."], "values": {"formation_energy_eV_per_atom": -0.484, "energy_above_hull_meV_per_atom": 18, "cohesive_energy_eV_per_atom": 5.28, "band_gap_eV": 0.0, "states_at_fermi_level_per_eV_per_atom": 1.41, "unenhanced_sommerfeld_coefficient_mJ_per_K2_per_mol_of_atoms": 3.32, "density_g_per_cm3": 8.28, "volume_Å3_per_atom": 13.26, "magnetic_order": "none", "formation_energy_with_spin_orbit_eV_per_atom": -0.493, "band_gap_with_spin_orbit_eV": 0.0, "states_at_fermi_level_with_spin_orbit_per_eV_per_atom": 1.31, "dimensions_of_bonding": 3, "is_polar": false, "nearest_neighbours_Å": {"V–V": 2.34, "V–Si": 2.64, "V–Pt": 2.65}, "neighbours": {"V": "10 V (1 at 2.34, 1 at 2.40 and 8 at 2.90 Å), 2 Si at 2.64 Å and 2 Pt at 2.65 Å", "Pt": "12 V at 2.65 Å [icosahedron]", "Si": "12 V at 2.64 Å [icosahedron]"}, "lowest_mixture_of_other_formulas": [{"formula": "V12PtSi3", "space_group": "Pmmm", "share_of_atoms": 0.5, "formation_energy_eV_per_atom": -0.506, "structure_is_from": "Alexandria"}, {"formula": "V12Pt3Si", "space_group": "Pmmm", "share_of_atoms": 0.5, "formation_energy_eV_per_atom": -0.499, "structure_is_by_analogy": true}], "energy_above_that_mixture_meV_per_atom": 18}, "structure": {"cell": {"a": 4.734}, "sites": [["V", "6f", 0.2534, 0, 0.5], ["Pt", "1a", 0, 0, 0], ["Si", "1b", 0.5, 0.5, 0.5]], "relaxed_in": "r²SCAN", "before_relaxation": {"source": "a calculated one, made by putting other elements into a structure from the Materials Project or the Crystallography Open Database and relaxing it with the learned potential PET-OMat", "space_group": "Pm-3", "cell": {"a": 4.753}, "sites": [["V", "6f", 0.2535, 0, 0.5], ["Pt", "1a", 0, 0, 0], ["Si", "1b", 0.5, 0.5, 0.5]]}}, "notes_on_the_results": {"notes": ["The relaxed crystal is itself among the listed phases, one from OQMD.", "No lower state came from starting with parallel or opposed spins."]}, "run_times": {"relaxation_and_ground_state": ["The learned potential PET-OMat, first guess at the structure, which DFT may not use (8 atoms): 8 s on 4 vCPUs (Intel Xeon).", "r²SCAN single point, 8 runs (8 atoms): from 6 s (5×5×5 k-mesh, spin-polarised) to 30 s (432 k-points, spin-polarised, light settings) on 4 vCPUs (AMD EPYC), summing to 1.9 min.", "r²SCAN single point, 3 runs (16 atoms, spin-polarised, light settings): from 7 s (6×6×6 k-mesh) to 27 s (216 k-points) on 16 vCPUs (AMD EPYC), summing to 50 s.", "r²SCAN relaxation (8 atoms, 432 k-points, 5 steps): 11 s on 4 vCPUs (AMD EPYC).", "r²SCAN single point with band energies (8 atoms, 432 k-points, bands at 121 k-points): 13 s on 4 vCPUs (AMD EPYC).", "r²SCAN single point with density of states (8 atoms, 250 k-points, 2,000-point k-mesh for the density of states): 12 s on 4 vCPUs (AMD EPYC).", "r²SCAN+SOC single point with density of states (8 atoms, 250 k-points, 2,000-point k-mesh for the density of states): 13 s on 16 vCPUs (AMD EPYC).", "Together these used 27 vCPU-minutes."]}}